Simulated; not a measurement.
{"formula": "BaGa2Sn3", "space_group": "P6/mmm", "property": "Bader charges", "method": {"name": "r²SCAN, with Bader's analysis of the density", "program": "our DFT code", "known_error": "In our tests on over 100 crystals, our DFT code's and VASP's mean charges of an element differed by 0.01 e in the median, and by about 0.3 e at most, in perchlorates, where our DFT code's match a calculation with all the electrons."}, "notes": ["A Bader charge is not an oxidation state: in a salt it's usually smaller, and in an alloy it also counts how the atoms share the space.", "Our own script averages the atoms' charges, and gives any maximum of the density on a bond between two like atoms of a non-metal or metalloid to those atoms.", "Electrons between the atoms, as in an electride, count as an atom's unless the density has a maximum there.", "The values leave out spin–orbit coupling.", "The remaining notes are on the crystal's structure and ground state.", "r²SCAN puts grey tin, the reference for Sn, about 0.1 eV per atom too far below white tin, the metal (against the real difference in Mehl et al., arXiv:2010.07168). So a metal's formation energy can be about 0.1 eV too high for each Sn atom, as our fit to measured intermetallics also finds, with a wide scatter. That changes its energy above the hull only where elemental Sn is a competing phase."], "structure": {"cell": {"a": 6.483, "c": 4.664}, "sites": [["Ba", "1a", 0, 0, 0], ["Ga", "2c", "1/3", "2/3", 0], ["Sn", "3g", 0.5, 0, 0.5]], "relaxed_in": "r²SCAN", "starting_structure": "a calculated one from the Alexandria database"}, "values": {"mean_charges_e": {"Ba": 1.31, "Ga": -0.21, "Sn": -0.3}, "mean_basin_volumes_Å3": {"Ba": 30.7, "Ga": 23.1, "Sn": 30.9}}, "ground_state": {"method": "r²SCAN", "program": "our DFT code", "energy_above_hull_meV_per_atom": 193, "magnetic_order": "none"}, "run_times": {"this_property": ["Our DFT code, r²SCAN single point with Bader charges (6 atoms, 704 k-points): 30 s on 4 vCPUs (Intel Xeon)."]}}